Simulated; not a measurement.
{"property": "hyperfine couplings of a paramagnetic defect, as ESR and ENDOR would see them", "host": "wurtzite AlN", "formula": "AlN", "defect": "B on a site of Al next to Be on a site of Al", "symbol": "B_Al–Be_Al", "charge": 0, "spin_S": "1/2", "method": "Every coupling is calculated by DFT, and not measured, in the plane-wave PAW program VASP 6.6.1 (a patched build), with the tensors as in Szász, Hornos, Marsman and Gali (Phys. Rev. B 88, 075202). Each is under its method's name: the screened hybrid HSE06; DD-PBE0, an unscreened hybrid with a share of 1/ε∞ = 0.236 of exact exchange (with ε∞ from r²SCAN in our DFT code); the meta-GGA r²SCAN; or the GGA PBEsol. With less exact exchange a trapped carrier tends to spread further. The cell has 160 sites, on r²SCAN's lattice from our DFT code, with the Γ point alone, a cutoff of 400 eV and the PAW files Al_GW, B, Be_sv and N. The starting structure and the spin came from an earlier search over sites, shapes and spins, in r²SCAN and HSE06 in our DFT code. HSE06 relaxed it at that spin, aiming at forces under 0.05 eV/Å. Each method was then made self-consistent at that one structure and spin, from HSE06's orbitals. To show the one k-point's error, which is probably smaller in the hybrids, PBEsol was also run on a 2×2×2 Monkhorst–Pack mesh. The contact term includes VASP's perturbative term for the core's polarisation at B and N, which VASP finds with a GGA's potential in every method. It leaves out the frozen core's polarisation at Al. The calculation is scalar-relativistic, with no spin–orbit coupling, and so has no g shift and no orbital term. It has no vibrations either. Nuclear spins, moments and abundances are from EasySpin's table, after Stone (IAEA INDC(NDS)-0658 and 0650).", "lab_check": "For nuclei other than transition-metal guests' own, the method passed its check against 73 measured couplings of 45 centres: HSE06's median error in a coupling's size was 7%, with 65 within 30%. DD-PBE0's was 7%, r²SCAN's 10% and PBEsol's 19%. HSE06's median error in 16 measured quadrupole couplings' sizes was 8%, and 58 of 71 centres had the point group of their source's model. Signs weren't checked, and many of the measured values were read from abstracts or from others' tables. Another 8 measured centres have no finished calculation.", "known_error": "In tests in HSE06 on a few centres, the largest coupling of the atom with the most spin changed by up to 7% in a cell twice as large (5 centres, in SiC, AlN, Si₃N₄ and HfO₂), by up to 3% with a higher cutoff and finer grids (9 centres), and by under 1% when relaxed further (10). In the first two of those tests, weaker couplings changed by up to 11% and 6%. All of those were at the Γ point. For five more centres in smaller cells of InGaZnO₄, In₂O₃ and ZnO, three of them at a mean-value point, the higher cutoff and finer grids changed none by over 4%. In narrower gaps the spin reaches further, and the errors are larger: for Se⁺ in Si, in PBEsol, 512 sites on a mesh changed the nearest Si's coupling by about 20%, and a weaker one by over a factor of two. Each PAW file was tested on a few small radicals or free ions, against all-electron X2C in PySCF in the same functional, with the coupling's operator by our own code. Each isotope below has VASP's error in a for the worst test with s-like spin, and for the worst with pure p or d spin, whose a comes from polarisation alone, where there was such a test. Those errors are percentages of the all-electron HSE06 value, and a positive one lies on the side away from zero. With p or d spin, much of r²SCAN's and PBEsol's difference from HSE06 in a is this error in the core's treatment, so b and the atoms' spins compare the functionals more fairly. The field gradients weren't tested in that way. Quadrupole couplings of B, Zn, Ga, Ge and In may be somewhat off. Searching 61 defects again, with three times the random moves, found a lower state at 7 of their 183 stable charges (4%).", "definitions": "Couplings are for H = S·A·I, with the state's whole spin S, and include the sign of the isotope's magnetic moment. The isotropic part a is the contact term. The axial part b is half of the dipolar principal value of largest size, so an axial tensor has a + 2b along its axis and a − b across it. At g = 2, 28.0 MHz splits a line by 1 mT. Vzz is the electric field gradient's principal value of largest size, and η is |Vxx − Vyy|/|Vzz|. In the methods other than HSE06, b and Vzz are from the principal values whose axes lie nearest to HSE06's. An atom's spin is the net spin, in electrons, of all the space that is nearer to it than to any other atom, so a vacancy's is shared among its neighbours. The parts by angular momentum are those within its PAW sphere, which misses much of a diffuse orbital and can take in some of a neighbour's. Places are in Å from the defect's middle. They and the axes are in the Cartesian frame of the primitive cell below. A small v is a vacancy.", "notes": ["The quadrupole coupling of Al may be somewhat too small, through its PAW file.", "The quadrupole coupling of Be may be somewhat too large, through its PAW file.", "In r²SCAN the a of Be is a little rough. "], "structure_in_HSE06": {"in_words": "One Be lies 0.45 Å from a 4-fold site of Al, with 3 N at 1.70 to 1.71 Å. One B lies on a 4-fold site of Al, with 4 N at 1.60 to 1.67 Å. Those two atoms are 3.56 Å apart.", "atoms_as_element_x_y_z_spin": ["Be -1.78 0.09 0.06 0.01", "B 1.78 -0.09 -0.06 -0.01", "N 0.62 -1.01 -0.69 0.79", "N 1.71 -0.11 1.58 0.00", "N 1.72 1.46 -0.62 0.00", "N 3.12 -0.91 -0.63 0.09", "N -1.45 1.60 -0.65 0.01", "N -1.43 -0.10 1.72 0.02", "N -2.93 -0.95 -0.65 0.01"]}, "spin_on_all_atoms_by_element": {"HSE06": {"Al": 0.01, "B": -0.01, "Be": 0.01, "N": 0.99}, "DD-PBE0": {"Al": 0.01, "B": -0.01, "Be": 0.01, "N": 0.99}, "r²SCAN": {"Al": 0.01, "B": -0.02, "Be": 0.01, "N": 1.0}, "PBEsol": {"Al": 0.03, "B": -0.01, "Be": 0.01, "N": 0.97}, "PBEsol on the mesh": {"Al": 0.03, "B": -0.01, "Be": 0.01, "N": 0.97}}, "isotopes": {"¹¹B": {"I": "3/2", "γ/2π_MHz/T": 13.663, "Q_barn": 0.04059, "natural_abundance_percent": 80.1, "tests_on_radicals": {"with s-like spin": {"all_electron_a_in_HSE06_MHz": 375, "VASP's_error_percent": {"HSE06": 1, "r²SCAN": 2, "PBEsol": 4}}, "with pure p spin": {"all_electron_a_in_HSE06_MHz": -22.0, "VASP's_error_percent": {"HSE06": 99, "r²SCAN": -81, "PBEsol": 5}}, "VASP's_error_in_b_in_HSE06_percent": 2}}, "⁹Be": {"I": "3/2", "γ/2π_MHz/T": -5.983, "Q_barn": 0.0529, "natural_abundance_percent": 100.0, "tests_on_radicals": {"with s-like spin": {"all_electron_a_in_HSE06_MHz": -180, "VASP's_error_percent": {"HSE06": 0, "r²SCAN": -8, "PBEsol": 1}}, "VASP's_error_in_b_in_HSE06_percent": -4}}, "¹⁴N": {"I": "1", "γ/2π_MHz/T": 3.078, "Q_barn": 0.02044, "natural_abundance_percent": 99.632, "tests_on_radicals": {"with s-like spin": {"all_electron_a_in_HSE06_MHz": 127, "VASP's_error_percent": {"HSE06": 2, "r²SCAN": 13, "PBEsol": 5}}, "with pure p spin": {"all_electron_a_in_HSE06_MHz": 26.2, "VASP's_error_percent": {"HSE06": 6, "r²SCAN": 67, "PBEsol": 22}}, "VASP's_error_in_b_in_HSE06_percent": 3}}, "²⁷Al": {"I": "5/2", "γ/2π_MHz/T": 11.103, "Q_barn": 0.1466, "natural_abundance_percent": 100.0, "tests_on_radicals": {"with s-like spin": {"all_electron_a_in_HSE06_MHz": 640, "VASP's_error_percent": {"HSE06": -1, "r²SCAN": -5, "PBEsol": 0}}, "with pure p spin": {"all_electron_a_in_HSE06_MHz": -118, "VASP's_error_percent": {"HSE06": 4, "r²SCAN": 11, "PBEsol": -4}}, "VASP's_error_in_b_in_HSE06_percent": 0}}}, "about_the_shells": "No symmetry was imposed on the runs. The approximate point group has those of the crystal's operations that keep the nearby atoms within 0.07 Å (0.2 Å in a flexible network, if its bonds match), and the main spins and their couplings within 15%, in HSE06 or on a mesh if one was run. Spins and tensors are averaged over it, since the supercell and its k-point often have less symmetry than the defect. Where they split like nuclei by more than that, the group found is too low. A shell is the nuclei of one element that lie about as far from the defect's middle and whose principal values match within about 5% of the largest, by symmetry or by chance. Its values are their mean, and its place, neighbours and axis are those of one of them. Only the defect's own atoms, those with the most spin and the most strongly coupled are given, and none that lies nearly as close to the defect's image in the next cell. The values are for one frozen structure, whose spin can be gathered on fewer atoms than ESR finds. A real centre that hops or tunnels between like distortions shows their average, and one on another of the host's sites may differ.", "approximate_point_group": "C1", "shells": [{"nucleus": "¹¹B", "count": 1, "role": "the defect's own", "place_Å": "1.78 -0.09 -0.06", "from_the_nearest_atom_with_the_most_spin_Å": 1.6, "neighbours": "4 N at 1.60 to 1.67 Å", "spin_on_each_atom": {"HSE06": -0.012, "DD-PBE0": -0.012, "r²SCAN": -0.016, "PBEsol": -0.006, "PBEsol on the mesh": -0.006}, "spin_in_its_sphere_in_HSE06": {"s": -0.005, "p": -0.015}, "isotropic_a_MHz": {"HSE06": -22.7, "DD-PBE0": -22.5, "r²SCAN": -25.9, "PBEsol": -17.3, "PBEsol on the mesh": -17.1}, "core's_part_of_a_in_HSE06_MHz": 2.08, "axial_b_MHz": {"HSE06": 2.56, "DD-PBE0": 2.56, "r²SCAN": 2.32, "PBEsol": 2.04, "PBEsol on the mesh": 2.05}, "principal_values_in_HSE06_MHz": [-25.9, -24.7, -17.6], "axis_of_b_in_HSE06": "0.70 0.59 0.40", "quadrupole_coupling_eQVzz/h_MHz": {"HSE06": 0.31, "DD-PBE0": 0.31, "r²SCAN": 0.33, "PBEsol": 0.35, "PBEsol on the mesh": 0.34}, "η_in_HSE06": 0.5}, {"nucleus": "⁹Be", "count": 1, "role": "the defect's own", "place_Å": "-1.78 0.09 0.06", "from_the_nearest_atom_with_the_most_spin_Å": 2.74, "neighbours": "3 N at 1.70 to 1.71 Å", "spin_on_each_atom": {"HSE06": 0.008, "DD-PBE0": 0.008, "r²SCAN": 0.005, "PBEsol": 0.008, "PBEsol on the mesh": 0.01}, "spin_in_its_sphere_in_HSE06": {"s": -0.001, "p": -0.001}, "isotropic_a_MHz": {"HSE06": 1.1, "DD-PBE0": 1.07, "r²SCAN": 1.44, "PBEsol": -0.27, "PBEsol on the mesh": -0.1}, "axial_b_MHz": {"HSE06": -0.53, "DD-PBE0": -0.53, "r²SCAN": -0.48, "PBEsol": -0.42, "PBEsol on the mesh": -0.44}, "principal_values_in_HSE06_MHz": [1.65, 1.61, 0.04], "axis_of_b_in_HSE06": "0.88 -0.39 -0.27", "quadrupole_coupling_eQVzz/h_MHz": {"HSE06": 2.13, "DD-PBE0": 2.13, "r²SCAN": 2.05, "PBEsol": 2.02, "PBEsol on the mesh": 2.01}, "η_in_HSE06": 0.03}, {"nucleus": "¹⁴N", "count": 1, "role": "the one with the most spin in HSE06", "place_Å": "0.62 -1.01 -0.69", "neighbours": "1 B at 1.60 Å and 2 Al at 1.95 to 1.96 Å", "spin_on_each_atom": {"HSE06": 0.795, "DD-PBE0": 0.792, "r²SCAN": 0.772, "PBEsol": 0.679, "PBEsol on the mesh": 0.684}, "spin_in_its_sphere_in_HSE06": {"s": 0.02, "p": 0.51}, "isotropic_a_MHz": {"HSE06": 27.5, "DD-PBE0": 26.9, "r²SCAN": 50.5, "PBEsol": 19.9, "PBEsol on the mesh": 19.5}, "core's_part_of_a_in_HSE06_MHz": -37.2, "axial_b_MHz": {"HSE06": 37.1, "DD-PBE0": 37.1, "r²SCAN": 36.6, "PBEsol": 31.7, "PBEsol on the mesh": 31.8}, "principal_values_in_HSE06_MHz": [102, -9.75, -9.46], "axis_of_b_in_HSE06": "0.80 -0.49 -0.35", "quadrupole_coupling_eQVzz/h_MHz": {"HSE06": 4.95, "DD-PBE0": 4.94, "r²SCAN": 4.77, "PBEsol": 4.18, "PBEsol on the mesh": 4.23}, "η_in_HSE06": 0.44}, {"nucleus": "²⁷Al", "count": 1, "place_Å": "0.20 -2.81 -0.08", "from_the_nearest_atom_with_the_most_spin_Å": 1.95, "neighbours": "4 N at 1.87 to 1.95 Å", "spin_on_each_atom": {"HSE06": -0.001, "DD-PBE0": 0.0, "r²SCAN": -0.003, "PBEsol": 0.001, "PBEsol on the mesh": 0.001}, "spin_in_its_sphere_in_HSE06": {"s": -0.003, "p": -0.005, "d": 0.003}, "isotropic_a_MHz": {"HSE06": -26.3, "DD-PBE0": -26.1, "r²SCAN": -27.0, "PBEsol": -22.2, "PBEsol on the mesh": -22.3}, "axial_b_MHz": {"HSE06": 0.83, "DD-PBE0": 0.83, "r²SCAN": 0.62, "PBEsol": 0.67, "PBEsol on the mesh": 0.68}, "principal_values_in_HSE06_MHz": [-27.4, -26.8, -24.6], "axis_of_b_in_HSE06": "0.53 0.75 -0.39", "quadrupole_coupling_eQVzz/h_MHz": {"HSE06": 5.53, "DD-PBE0": 5.53, "r²SCAN": 5.17, "PBEsol": 5.02, "PBEsol on the mesh": 5.07}, "η_in_HSE06": 0.39}, {"nucleus": "²⁷Al", "count": 1, "place_Å": "0.21 -0.98 -2.60", "from_the_nearest_atom_with_the_most_spin_Å": 1.96, "neighbours": "4 N at 1.86 to 1.96 Å", "spin_on_each_atom": {"HSE06": 0.001, "DD-PBE0": 0.001, "r²SCAN": -0.001, "PBEsol": 0.003, "PBEsol on the mesh": 0.003}, "spin_in_its_sphere_in_HSE06": {"s": -0.003, "p": -0.005, "d": 0.003}, "isotropic_a_MHz": {"HSE06": -23.8, "DD-PBE0": -23.7, "r²SCAN": -24.6, "PBEsol": -20.0, "PBEsol on the mesh": -20.1}, "axial_b_MHz": {"HSE06": 1.02, "DD-PBE0": 1.01, "r²SCAN": 0.87, "PBEsol": 0.84, "PBEsol on the mesh": 0.88}, "principal_values_in_HSE06_MHz": [-25.2, -24.5, -21.8], "axis_of_b_in_HSE06": "0.58 -0.28 0.77", "quadrupole_coupling_eQVzz/h_MHz": {"HSE06": 6.9, "DD-PBE0": 6.89, "r²SCAN": 6.5, "PBEsol": 6.22, "PBEsol on the mesh": 6.24}, "η_in_HSE06": 0.53}, {"nucleus": "¹⁴N", "count": 1, "place_Å": "3.12 -0.91 -0.63", "from_the_nearest_atom_with_the_most_spin_Å": 2.5, "neighbours": "1 B at 1.67 Å and 3 Al at 1.93 to 1.94 Å", "spin_on_each_atom": {"HSE06": 0.086, "DD-PBE0": 0.087, "r²SCAN": 0.094, "PBEsol": 0.108, "PBEsol on the mesh": 0.104}, "spin_in_its_sphere_in_HSE06": {"s": 0.006, "p": 0.062}, "isotropic_a_MHz": {"HSE06": 15.4, "DD-PBE0": 15.2, "r²SCAN": 17.4, "PBEsol": 13.0, "PBEsol on the mesh": 13.5}, "core's_part_of_a_in_HSE06_MHz": -4.42, "axial_b_MHz": {"HSE06": 4.71, "DD-PBE0": 4.74, "r²SCAN": 5.14, "PBEsol": 5.68, "PBEsol on the mesh": 5.39}, "principal_values_in_HSE06_MHz": [24.8, 10.7, 10.6], "axis_of_b_in_HSE06": "0.99 0.10 0.06", "quadrupole_coupling_eQVzz/h_MHz": {"HSE06": 1.58, "DD-PBE0": 1.58, "r²SCAN": 1.62, "PBEsol": 1.6, "PBEsol on the mesh": 1.58}, "η_in_HSE06": 0.22}, {"nucleus": "²⁷Al", "count": 1, "place_Å": "4.78 -0.09 -0.09", "from_the_nearest_atom_with_the_most_spin_Å": 4.3, "neighbours": "4 N at 1.88 to 1.93 Å", "spin_on_each_atom": {"HSE06": 0.01, "DD-PBE0": 0.01, "r²SCAN": 0.011, "PBEsol": 0.013, "PBEsol on the mesh": 0.014}, "spin_in_its_sphere_in_HSE06": {"s": 0.001, "p": 0.006, "d": 0.002}, "isotropic_a_MHz": {"PBEsol": 12.3, "PBEsol on the mesh": 16.8}, "axial_b_MHz": {"HSE06": 2.71, "DD-PBE0": 2.74, "r²SCAN": 2.94, "PBEsol": 3.42, "PBEsol on the mesh": 3.38}, "principal_values_in_HSE06_MHz": [17.2, 9.08, 9.03], "axis_of_b_in_HSE06": "0.84 0.44 0.31", "quadrupole_coupling_eQVzz/h_MHz": {"HSE06": 2.36, "DD-PBE0": 2.36, "r²SCAN": 2.33, "PBEsol": 2.45, "PBEsol on the mesh": 2.47}, "η_in_HSE06": 0.79}, {"nucleus": "¹⁴N", "count": 1, "place_Å": "1.72 -3.72 -0.69", "from_the_nearest_atom_with_the_most_spin_Å": 2.93, "neighbours": "4 Al at 1.87 to 1.90 Å", "spin_on_each_atom": {"HSE06": 0.023, "DD-PBE0": 0.023, "r²SCAN": 0.026, "PBEsol": 0.031, "PBEsol on the mesh": 0.031}, "spin_in_its_sphere_in_HSE06": {"s": 0.001, "p": 0.017}, "isotropic_a_MHz": {"HSE06": 1.9, "DD-PBE0": 1.88, "r²SCAN": 2.42, "PBEsol": 1.25, "PBEsol on the mesh": 1.37}, "core's_part_of_a_in_HSE06_MHz": -1.26, "axial_b_MHz": {"HSE06": 1.44, "DD-PBE0": 1.44, "r²SCAN": 1.59, "PBEsol": 1.73, "PBEsol on the mesh": 1.74}, "principal_values_in_HSE06_MHz": [4.78, 0.47, 0.47], "axis_of_b_in_HSE06": "-0.45 0.89 -0.02", "quadrupole_coupling_eQVzz/h_MHz": {"HSE06": -0.11, "DD-PBE0": -0.1, "r²SCAN": -0.11, "PBEsol": -0.1, "PBEsol on the mesh": -0.08}, "η_in_HSE06": 0.88}], "agreement_between_methods": {"about": "Each is against HSE06. The overlap is 1 − Σ|s − s′|/Σ(|s| + |s′|) over all atoms, and is 1 where their spins are the same. The counts and the mean are over the shells above that have a principal value of 5 MHz or more in HSE06, and the mean is of the changes' sizes, in the principal value whose axis lies nearest to that of HSE06's largest. DD-PBE0 has nearly HSE06's share of exact exchange in this host, so their agreement is little test.", "DD-PBE0": {"overlap_of_the_atoms'_spins": 1.0, "shells_with_the_same_sign_of_a": "6 of 6", "same_strongest_shell": true, "mean_change_in_the_largest_principal_value_percent": 1}, "r²SCAN": {"overlap_of_the_atoms'_spins": 0.97, "shells_with_the_same_sign_of_a": "6 of 6", "same_strongest_shell": true, "mean_change_in_the_largest_principal_value_percent": 11}, "PBEsol": {"overlap_of_the_atoms'_spins": 0.89, "shells_with_the_same_sign_of_a": "6 of 6", "same_strongest_shell": true, "mean_change_in_the_largest_principal_value_percent": 14}}, "host_crystal": {"space_group": "P6_3mc", "primitive_cell_Å": ["3.1071 0.0000 0.0000", "-1.5536 2.6908 0.0000", "0.0000 0.0000 4.9789"], "supercell_matrix": [[-4, 0, 0], [1, -2, 2], [2, 5, 0]], "nearest_image_Å": 12.4}, "run_times": ["a rough start in PBEsol or PBEsol+U, an HSE06 relaxation, and the couplings in HSE06 and then in the three other methods, and in PBEsol on a mesh, in VASP (160 atoms): 5,024 s on 16 vCPUs (Intel Xeon)."]}